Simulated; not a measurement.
{"formula": "ScTi2Pd2In3", "space_group": "Amm2", "property": "orbital make-up of the electronic states", "method": {"name": "r²SCAN, with Löwdin's projections of the states", "program": "our DFT code", "known_error": "In our tests on 61 crystals, our DFT code and VASP agreed within 0.05 eV on a centre and 1 point on a share nine times in ten, but another choice of orbitals often changes a share by 10 to 60% of itself, and typically moves a centre by 0.1 eV, or by 0.3 for an early metal's d and 0.7 for a metal's p."}, "notes": ["Our DFT code projects the states on free atoms' orbitals, made orthogonal by Löwdin's method, and our own script averages over energy, so counts and shares are approximate.", "A shell's centre is the mean energy of the middle 80% of its filled states, over all its element's atoms, and its marks are the means around their 10% and 90% points. Its count includes its share of the bonds, so a formally empty shell has one too.", "Energies are from the Fermi level, and states are counted down to −12 eV, or −17 for Sc 3d, Ti 3d, In 5s and In 5p. A shell may have gaps between its marks, so its centre is a mean and needn't be a level. Weight in a distant band can pull a mark far out, and the centre too.", "Densities of states are of both spins, and are converged to about 5%, except beside narrow peaks and in dips. Those at the Fermi level are averaged over about 0.1 eV, so beside a steep edge they take in its tail.", "The rest of the states lies in shells that aren't named, such as most elements' outer s, or in no orbital, as between the atoms. Most metals' empty p shells aren't projected on, so their neighbours' counts and shares take in part of that weight.", "The d shell of Sc is wide enough to take in part of the neighbours' states, so its weight in the filled states and at the Fermi level can be too high.", "These states are calculated without spin–orbit coupling, which would split In 5p.", "The remaining notes are on the crystal's structure and ground state.", "r²SCAN can give a metal moments that are too large, or that the real one lacks, and can choose the wrong order."], "structure": {"cell": {"a": 3.151, "b": 12.81, "c": 7.453}, "sites": [["Sc", "2a", 0, 0, 0], ["Ti", "4d", 0, 0.2037, 0.3789], ["Pd", "4e", 0.5, 0.1679, 0.0843], ["In", "2b", 0.5, 0, 0.3536], ["In", "4e", 0.5, 0.1218, 0.7022]], "relaxed_in": "r²SCAN", "starting_structure": "a calculated one from the Open Quantum Materials Database"}, "values": {"filled_shells": {"Sc 3d": {"electrons_per_atom": 1.8, "centre_eV": -2.19, "lower_mark_eV": -5.1, "upper_mark_eV": -0.3}, "Ti 3d": {"electrons_per_atom": 2.8, "centre_eV": -1.59, "lower_mark_eV": -4.5, "upper_mark_eV": -0.2}, "Pd 4d": {"electrons_per_atom": 9.2, "centre_eV": -3.77, "lower_mark_eV": -4.6, "upper_mark_eV": -2.5}, "In 5s": {"electrons_per_atom": 1.1, "centre_eV": -5.9, "lower_mark_eV": -8.5, "upper_mark_eV": -2.1}, "In 5p": {"electrons_per_atom": 2.4, "centre_eV": -2.89, "lower_mark_eV": -6.6, "upper_mark_eV": -0.6}}, "states_at_the_fermi_level_per_eV_per_atom": 0.64, "mean_states_per_eV_per_atom_in_ranges_from_the_fermi_level": {"−1.5 to 0 eV": 0.67, "−0.3 to 0 eV": 0.72, "0 to 0.3 eV": 0.47, "0 to 1.5 eV": 0.92}, "shares_at_the_fermi_level_percent": {"Ti 3d": 53, "In 5p": 15, "Sc 3d": 14, "Pd 4d": 8, "In 5s": 2, "the rest": 9}, "states_at_the_fermi_level_per_eV_per_atom_of_its_element": {"Sc 3d": 0.7, "Ti 3d": 1.35, "Pd 4d": 0.2, "In 5s": 0.031, "In 5p": 0.25}}, "ground_state": {"method": "r²SCAN", "program": "our DFT code", "energy_above_hull_meV_per_atom": 33, "magnetic_order": "antiferromagnetic"}, "notes_on_the_results": {"notes": ["Within 1.5 eV of the Fermi level the density of states, per eV and atom and averaged over about 0.1 eV, is highest (1.84) at +1.30 eV. Within 1.5 eV of the Fermi level it is lowest (0.39) at +0.30 eV."]}, "run_times": {"this_property": ["Our DFT code, r²SCAN single point with density of states (8 atoms, 396 k-points, 2,100-point k-mesh for the density of states, spin-polarised): 2.2 min on 16 vCPUs (AMD EPYC)."]}}